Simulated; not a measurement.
{"material": "amorphous SiO₂/largely crystalline HfO₂ with an oxide layer of 75% B and 25% Ag", "family": "dipole layers between amorphous silica and largely crystalline hafnia", "design": {"dopant": "Ag", "codopant": "B", "share": 75}, "added_cations_1e14_per_cm2": {"Ag": 1.81, "B": 5.44}, "method": "Learned potentials made this structure. NEP89 quenched the two films, and PET-MAD relaxed them, and then, with every mass set to 25 u, melted the middle of the stack at 5000 K, held it at 3200 K for 4.5 ps, cooled it to 1400 K in 9 ps and then to 100 K, and relaxed it. r²SCAN at 500 eV (PAW, Γ point, dipole correction) then relaxed it for up to 12 steps, towards 0.12 eV/Å. Atoms tagged 0 stayed where the potentials put them, and those tagged 2 moved as one body. The undoped stacks' and crystalline oxides' values were calculated beforehand in the DFT code, with the same PAW files. A threshold shift is the vacuum step of a blank, which is the same stack with a layer of HfO₂, less this stack's.", "check_against_measurements": "This method missed its check: for six elements, differences between mean shifts were 0.32 V off, where 0.25 was allowed and predicting no change gives 0.44. That supports a large change's direction, and not its size. The other quantities are unchecked. No measured shift was compared for Ag. No measured shift was compared for B.", "limits": "There is no silicon channel, gate metal or fixed charge, and the layer was put at the interface by hand. The potentials have no explicit long-range electrostatics. PET-MAD's energies favour large dipoles more than r²SCAN's do, so it probably exaggerates differences between layers. The slab's free faces can set its gap. The melt's height is fixed by an assumed volume for each oxide, which the added thickness mostly repeats.", "note": "This is one small glass. Its step scatters from glass to glass by 0.6 to 1.2 V, depending on the layer, so only the mean of many is a prediction. A state's shares are as the DFT code divides it among the atoms, and another division would give other shares.", "zero_of_the_shifts": "The blank only adds HfO₂ to HfO₂, which should shift nothing, yet its vacuum step lies 0.26 ± 0.05 V from that of the stack with no layer, for an unknown cause. So the zero of these shifts is unsure by about that much, and those from the blank were mostly more negative than the measured ones.", "threshold_shift_of_all_cells_V": {"mean": -0.613, "standard_error": 0.095, "cells": 127, "mean_from_the_stack_with_no_layer": -0.352}, "r2SCAN": {"vacuum_step_hafnia_less_silica_eV": -1.126, "slab_gap_eV": 3.74, "highest_filled_state_shares": {"Si": 0.0, "O": 0.35, "Hf": 0.02, "B": 0.02, "Ag": 0.62}, "lowest_empty_state_shares": {"Si": 0.03, "O": 0.47, "Hf": 0.28, "B": 0.03, "Ag": 0.2}, "threshold_shift_V": -0.49, "largest_force_left_eV_per_angstrom": 0.084, "dopants": {"Ag": {"effective_coordination_number": 4.57, "oxygen_bond_angstrom": 2.471, "share_of_its_oxygens_on_Si": 0.22, "share_of_its_oxygens_on_Hf": 0.56}, "B": {"effective_coordination_number": 2.95, "oxygen_bond_angstrom": 1.373, "share_of_its_oxygens_on_Si": 0.19, "share_of_its_oxygens_on_Hf": 0.69}}, "Si_O_Si_bridges": 46, "oxygens_on_one_Si": 4, "O_O_bonds": 0}, "structure_from_the_learned_potentials": {"cell_angstrom": [10.5, 10.5, 29.0], "elements": "Si O Si O O O O O O Si O O O O Si Si O Si O Si O O O O Si O Si Si O O Si O O Si Si Si O O O Si O Si O O O Si Si Si Si O O O O O O O O O O O Si Si O O Si O O Si O O O O Hf O O O O O O O O O O O Hf Hf Hf O Hf O O O O O Hf Hf O O Hf O Hf O O O Hf O O O O Hf Hf O O Hf O O O O Hf Hf O O Hf Hf O O Hf O O Hf O O O Hf Hf O O O Hf O Hf O Hf O O B O O O B O B O O O O Ag Ag O B B B", "tags": "111010101100101011100001100001100000100110101101111001101110001000011100111121222112111212221112212122221211222122212111211211122111122112212222111111111111111111", "positions_angstrom": [[6.306, 9.473, 10.972], [10.173, 0.876, 10.436], [2.591, 8.786, 11.732], [9.895, 1.526, 6.387], [3.74, 4.389, 12.592], [2.95, 8.216, 5.664], [5.155, 10.308, 11.764], [3.954, 6.67, 9.089], [6.823, 0.12, 16.627], [9.688, 0.795, 12.032], [7.539, 0.433, 5.618], [5.524, 9.154, 5.589], [1.501, 7.574, 11.93], [8.316, 4.594, 8.03], [8.307, 8.568, 13.04], [4.426, 3.384, 8.912], [3.345, 1.88, 12.77], [7.261, 4.456, 9.264], [1.829, 2.158, 10.732], [0.412, 2.685, 6.929], [1.203, 8.597, 7.576], [1.874, 0.763, 8.554], [1.94, 2.366, 6.513], [7.584, 5.724, 10.307], [8.558, 5.738, 11.657], [10.326, 4.081, 6.364], [7.068, 9.426, 6.06], [8.041, 10.284, 8.659], [0.317, 2.795, 8.558], [5.662, 8.388, 9.99], [1.922, 1.35, 12.135], [9.375, 7.399, 7.61], [2.1, 6.208, 7.159], [9.219, 7.242, 5.992], [4.06, 9.236, 6.319], [2.875, 1.327, 7.364], [0.454, 1.481, 12.855], [3.12, 4.274, 8.584], [8.546, 5.795, 5.667], [7.467, 3.008, 11.89], [6.975, 8.667, 12.157], [1.636, 7.568, 6.386], [8.698, 7.028, 12.643], [5.764, 4.244, 8.559], [7.444, 3.169, 10.264], [4.412, 3.0, 12.078], [8.265, 1.59, 6.495], [4.242, 8.215, 9.289], [0.632, 6.821, 10.747], [4.447, 2.959, 10.474], [7.465, 10.269, 10.16], [0.289, 7.352, 5.459], [3.415, 0.221, 6.32], [10.115, 5.661, 11.203], [3.05, 8.815, 10.191], [9.588, 9.929, 8.323], [8.121, 4.394, 12.477], [5.968, 2.798, 12.523], [9.349, 9.766, 12.548], [7.849, 1.303, 8.074], [10.303, 8.498, 8.373], [2.657, 5.803, 8.633], [1.56, 5.998, 9.752], [7.112, 9.356, 7.692], [8.732, 4.411, 6.486], [4.313, 8.902, 7.87], [8.168, 8.371, 5.458], [0.862, 1.616, 9.544], [1.979, 10.24, 12.024], [10.423, 8.034, 9.92], [4.19, 2.051, 8.01], [7.878, 3.098, 5.993], [6.148, 2.372, 19.575], [1.968, 4.901, 14.107], [1.06, 8.34, 19.43], [7.911, 8.637, 14.587], [0.859, 4.366, 23.541], [9.508, 2.208, 18.539], [4.36, 4.366, 23.541], [0.86, 9.615, 23.542], [9.612, 1.957, 21.532], [4.521, 0.847, 19.925], [0.341, 5.556, 15.636], [7.86, 9.614, 23.541], [6.284, 8.845, 15.774], [4.405, 3.737, 16.779], [0.622, 2.532, 17.189], [4.362, 9.614, 23.541], [0.946, 9.913, 18.066], [6.111, 9.932, 21.722], [6.109, 1.959, 21.532], [9.612, 9.931, 21.721], [0.589, 5.615, 19.885], [2.478, 4.03, 17.186], [2.525, 4.853, 19.062], [2.61, 8.464, 23.112], [4.357, 7.174, 23.479], [2.157, 1.263, 17.507], [9.611, 3.215, 23.114], [4.13, 4.283, 14.909], [4.361, 5.799, 22.011], [7.863, 4.365, 23.542], [7.863, 7.173, 23.482], [4.362, 1.925, 23.488], [9.775, 7.431, 19.329], [2.61, 4.684, 21.723], [4.98, 1.77, 16.234], [10.213, 0.639, 16.881], [9.611, 4.679, 21.719], [6.111, 3.214, 23.115], [9.611, 8.464, 23.113], [4.161, 5.824, 19.938], [0.861, 7.173, 23.485], [4.362, 0.552, 22.016], [2.605, 7.21, 21.528], [1.936, 9.214, 16.231], [0.861, 1.924, 23.487], [5.358, 9.819, 14.13], [6.18, 6.601, 18.741], [8.456, 0.56, 18.059], [2.612, 1.962, 21.533], [7.523, 0.772, 19.803], [9.611, 3.864, 19.625], [2.611, 3.216, 23.116], [1.114, 0.483, 19.811], [10.046, 4.428, 17.597], [2.766, 1.615, 19.411], [6.112, 4.682, 21.723], [6.112, 7.208, 21.53], [3.166, 7.798, 19.499], [3.037, 9.45, 18.217], [2.556, 6.569, 18.116], [4.176, 3.195, 18.958], [7.862, 0.549, 22.014], [0.86, 5.801, 22.012], [9.347, 9.317, 18.57], [8.034, 6.285, 19.716], [7.861, 1.923, 23.484], [0.862, 0.552, 22.015], [9.969, 6.788, 17.459], [7.863, 5.799, 22.012], [9.614, 7.207, 21.53], [6.111, 8.464, 23.111], [2.612, 9.936, 21.724], [5.065, 8.124, 19.18], [4.802, 9.596, 12.947], [5.529, 5.098, 17.555], [6.821, 2.147, 17.622], [3.802, 8.615, 12.802], [6.137, 1.34, 16.745], [0.724, 3.204, 15.311], [3.285, 4.523, 13.891], [4.317, 8.715, 16.298], [7.662, 3.637, 19.838], [8.382, 1.728, 12.273], [6.843, 7.584, 17.161], [1.486, 7.454, 14.989], [3.336, 0.562, 15.041], [1.264, 3.169, 19.307], [10.263, 5.606, 16.909], [1.027, 4.483, 15.035], [3.17, 9.081, 16.869]]}, "structure_after_r2SCAN": {"cell_angstrom": [10.5, 10.5, 29.0], "elements": "Si O Si O O O O O O Si O O O O Si Si O Si O Si O O O O Si O Si Si O O Si O O Si Si Si O O O Si O Si O O O Si Si Si Si O O O O O O O O O O O Si Si O O Si O O Si O O O O Hf O O O O O O O O O O O Hf Hf Hf O Hf O O O O O Hf Hf O O Hf O Hf O O O Hf O O O O Hf Hf O O Hf O O O O Hf Hf O O Hf Hf O O Hf O O Hf O O O Hf Hf O O O Hf O Hf O Hf O O B O O O B O B O O O O Ag Ag O B B B", "tags": "111010101100101011100001100001100000100110101101111001101110001000011100111121222112111212221112212122221211222122212111211211122111122112212222111111111111111111", "positions_angstrom": [[6.315, 9.501, 10.965], [10.21, 0.902, 10.424], [2.641, 8.869, 11.744], [9.895, 1.526, 6.387], [3.963, 4.535, 12.517], [2.95, 8.216, 5.664], [5.158, 10.366, 11.711], [3.954, 6.67, 9.089], [7.256, 0.753, 16.449], [9.743, 0.826, 12.013], [7.539, 0.433, 5.618], [5.524, 9.154, 5.589], [1.555, 7.656, 11.908], [8.316, 4.594, 8.03], [8.367, 8.628, 12.988], [4.426, 3.384, 8.912], [3.358, 2.033, 12.773], [7.266, 4.46, 9.265], [1.848, 2.229, 10.716], [0.412, 2.685, 6.929], [1.203, 8.597, 7.576], [1.874, 0.763, 8.554], [1.94, 2.366, 6.513], [7.608, 5.728, 10.3], [8.578, 5.761, 11.657], [10.326, 4.081, 6.364], [7.068, 9.426, 6.06], [8.041, 10.284, 8.659], [0.317, 2.795, 8.558], [5.696, 8.384, 9.998], [1.958, 1.441, 12.13], [9.375, 7.399, 7.61], [2.1, 6.208, 7.159], [9.219, 7.242, 5.992], [4.06, 9.236, 6.319], [2.875, 1.327, 7.364], [0.49, 1.53, 12.85], [3.12, 4.274, 8.584], [8.546, 5.795, 5.667], [7.512, 3.018, 11.882], [6.989, 8.752, 12.179], [1.636, 7.568, 6.386], [8.654, 7.06, 12.634], [5.764, 4.244, 8.559], [7.463, 3.175, 10.259], [4.481, 3.072, 12.062], [8.265, 1.59, 6.495], [4.276, 8.209, 9.291], [0.673, 6.867, 10.762], [4.471, 2.958, 10.466], [7.472, 10.291, 10.156], [0.289, 7.352, 5.459], [3.415, 0.221, 6.32], [10.148, 5.722, 11.246], [3.126, 8.848, 10.214], [9.588, 9.929, 8.323], [8.159, 4.406, 12.465], [6.018, 2.791, 12.514], [9.43, 9.78, 12.448], [7.849, 1.303, 8.074], [10.303, 8.498, 8.373], [2.657, 5.803, 8.633], [1.57, 6.014, 9.76], [7.112, 9.356, 7.692], [8.732, 4.411, 6.486], [4.313, 8.902, 7.87], [8.168, 8.371, 5.458], [0.89, 1.641, 9.545], [2.051, 10.34, 11.973], [10.435, 8.048, 9.917], [4.19, 2.051, 8.01], [7.878, 3.098, 5.993], [6.671, 3.064, 19.448], [2.514, 5.594, 14.068], [1.545, 9.071, 19.344], [8.071, 8.844, 14.536], [1.403, 5.093, 23.423], [9.993, 2.938, 18.415], [4.904, 5.093, 23.423], [1.404, 10.342, 23.424], [10.156, 2.684, 21.414], [5.06, 1.58, 19.817], [0.873, 6.305, 15.543], [8.404, 10.341, 23.423], [6.628, 9.402, 15.792], [4.965, 4.461, 16.644], [1.1, 3.252, 17.071], [4.906, 10.342, 23.423], [1.403, 10.641, 17.98], [6.655, 10.659, 21.604], [6.653, 2.686, 21.414], [10.156, 10.658, 21.603], [1.119, 6.336, 19.769], [3.044, 4.791, 17.026], [3.058, 5.578, 18.906], [3.154, 9.191, 22.994], [4.901, 7.902, 23.361], [2.648, 1.992, 17.364], [10.155, 3.942, 22.996], [4.702, 4.942, 14.736], [4.905, 6.527, 21.893], [8.407, 5.092, 23.424], [8.407, 7.9, 23.364], [4.906, 2.652, 23.37], [10.272, 8.16, 19.219], [3.154, 5.411, 21.605], [5.446, 2.437, 16.108], [10.689, 1.364, 16.76], [10.156, 5.406, 21.601], [6.655, 3.941, 22.997], [10.156, 9.191, 22.994], [4.701, 6.537, 19.814], [1.405, 7.9, 23.367], [4.906, 1.28, 21.898], [3.149, 7.937, 21.41], [2.419, 9.894, 16.22], [1.406, 2.651, 23.369], [5.445, 10.09, 14.094], [6.642, 7.303, 18.776], [8.94, 1.276, 17.912], [3.156, 2.689, 21.415], [8.057, 1.49, 19.679], [10.114, 4.598, 19.502], [3.155, 3.943, 22.998], [1.633, 1.226, 19.705], [10.574, 5.163, 17.491], [3.296, 2.318, 19.259], [6.656, 5.409, 21.605], [6.656, 7.935, 21.412], [3.655, 8.55, 19.421], [3.524, 10.246, 18.203], [3.055, 7.326, 18.028], [4.699, 3.9, 18.805], [8.406, 1.277, 21.896], [1.404, 6.528, 21.894], [9.84, 10.052, 18.465], [8.563, 6.973, 19.649], [8.405, 2.65, 23.366], [1.406, 1.279, 21.897], [10.46, 7.519, 17.357], [8.407, 6.526, 21.894], [10.158, 7.934, 21.412], [6.655, 9.192, 22.993], [3.156, 10.663, 21.606], [5.556, 8.876, 19.178], [4.846, 9.759, 12.961], [6.034, 5.844, 17.456], [7.306, 2.79, 17.475], [3.83, 8.756, 12.877], [6.599, 1.978, 16.605], [1.178, 3.935, 15.196], [3.745, 5.012, 13.794], [4.726, 9.162, 16.417], [8.167, 4.349, 19.716], [8.424, 1.738, 12.266], [7.335, 8.332, 17.246], [2.484, 7.988, 14.954], [3.757, 1.177, 15.079], [1.802, 3.891, 19.145], [10.778, 6.346, 16.801], [1.521, 5.215, 14.953], [3.624, 9.746, 16.891]]}, "run_times": ["melt and quench of 2 cells with the learned potential PET-MAD, 64 runs (162 atoms): 2,825 to 5,617 s each on 4 vCPUs (AMD EPYC, Intel Xeon).", "r²SCAN relaxation, 127 runs (162 atoms): 125 to 1,172 s each on 16 vCPUs (AMD EPYC, Intel Xeon).", "HSE06 single point, 4 runs (162 atoms): 470 to 717 s each on 16 vCPUs (AMD EPYC, Intel Xeon)."]}